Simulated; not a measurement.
{"formula": "AcScPd2Ga2", "space_group": "P-3m1", "property": "electric field gradients and quadrupole couplings", "method": {"name": "r²SCAN", "program": "our DFT code", "known_error": "In our tests on 74 crystals, 83 quadrupole couplings of various elements lay typically 10% from the measured ones, and within 25% four times in five, though small ones can be far off."}, "notes": ["The gradients are for atoms at rest. Vzz is the tensor's principal value of largest size. A coupling is the size of eQVzz/h, for the isotope's tabulated quadrupole moment Q (Stone, IAEA, INDC(NDS)-0833, 2021).", "The gradient at Pd is what is left of large parts that cancel. In our repeats of gradients over 0.3 × 10²¹ V/m² that passed our other checks, our DFT code's and VASP's sizes differed by over a quarter at 3 of 36 sites of Pd and 12 of 55 of Pt.", "We haven't compared a gradient at Ac with measurement, so the known error doesn't cover it.", "The values leave out spin–orbit coupling."], "caution": "Some of these results are doubtful; see the notes after them.", "structure": {"cell": {"a": 4.485, "c": 7.218}, "sites": [["Ac", "1a", 0, 0, 0], ["Sc", "1b", 0, 0, 0.5], ["Pd", "2d", "1/3", "2/3", 0.3088], ["Ga", "2d", "1/3", "2/3", 0.6869]], "relaxed_in": "r²SCAN", "starting_structure": "a calculated one from the Alexandria database"}, "values": {"sites": {"Ac": {"Vzz_1e21_V_per_m2": -18.8, "asymmetry": 0.0}, "Sc": {"Vzz_1e21_V_per_m2": 2.31, "asymmetry": 0.0, "isotope": "45Sc", "quadrupole_coupling_size_MHz": 12.3, "highest_NQR_line_MHz": 2.63}, "Pd": {"Vzz_1e21_V_per_m2": 12.1, "asymmetry": 0.0, "isotope": "105Pd", "quadrupole_coupling_size_MHz": 193, "highest_NQR_line_MHz": 57.9}, "Ga": {"Vzz_1e21_V_per_m2": 10.3, "asymmetry": 0.0, "Vzz_axis": "along c (towards a neighbouring Pd)", "isotope": "69Ga", "quadrupole_coupling_size_MHz": 42.6, "highest_NQR_line_MHz": 21.3}}}, "ground_state": {"method": "r²SCAN", "program": "our DFT code", "energy_above_hull_meV_per_atom": 0, "magnetic_order": "none"}, "notes_on_the_results": {"notes": ["By Löwdin's projections, Ga's p orbital along the axis of Vzz holds 0.68 electrons, and the two across it 0.89 each on average. These counts move charge from anions to cations, so they compare only between sites with like neighbours, and to about 0.03 electron. In our tests such counts followed large changes of a gradient, but not always those of about 10%.", "At Ac, Sc and Pd, a coarser mesh of k-points may change the gradient by up to a quarter, or by 0.04 × 10²¹ V/m² where it is small."]}, "run_times": {"this_property": ["Our DFT code, r²SCAN single point with electric field gradients (6 atoms, 3,600 k-points): 40 s on 16 vCPUs (Intel Xeon).", "Our DFT code, r²SCAN single point with electric field gradients (6 atoms, 1,728 k-points): 43 s on 4 vCPUs (Intel Xeon).", "Our DFT code, r²SCAN single point (6 atoms, 847 k-points): 36 s on 4 vCPUs (Intel Xeon).", "Together these used 16 vCPU-minutes."]}}